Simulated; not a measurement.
{"material": "amorphous SiO₂/largely crystalline HfO₂ with an oxide layer of 50% P and 50% Y", "family": "dipole layers between amorphous silica and largely crystalline hafnia", "design": {"dopant": "P", "codopant": "Y", "share": 50}, "added_cations_1e14_per_cm2": {"P": 3.63, "Y": 3.63}, "method": "Learned potentials made this structure. NEP89 quenched the two films, and PET-MAD relaxed them, and then, with every mass set to 25 u, melted the middle of the stack at 5000 K, held it at 3200 K for 4.5 ps, cooled it to 1400 K in 9 ps and then to 100 K, and relaxed it. r²SCAN at 500 eV (PAW, Γ point, dipole correction) then relaxed it for up to 12 steps, towards 0.12 eV/Å. Atoms tagged 0 stayed where the potentials put them, and those tagged 2 moved as one body. A threshold shift is the vacuum step of a blank, which is the same stack with a layer of HfO₂, less this stack's. In trials with P alone, no chain of bonds joined the silica to the hafnia in 3 of 16 cells. The shift of such a cell is that of two separate faces with the oxide between them, and not of a bonded gate stack.", "check_against_measurements": "This method missed its check: for six elements, differences between mean shifts were 0.32 V off, where 0.25 was allowed and predicting no change gives 0.44. That supports a large change's direction, and not its size. The other quantities are unchecked. No measured shift was compared for P. Measured with Y alone, in other stacks: −0.14 V for 0.1 nm of its oxide, and −0.22 V for 0.7 nm (Zheng et al., IEEE Transactions on Electron Devices, 2022).", "limits": "There is no silicon channel, gate metal or fixed charge, and the layer was put at the interface by hand. The potentials have no explicit long-range electrostatics. PET-MAD's energies favour large dipoles more than r²SCAN's do, so it probably exaggerates differences between layers. The slab's free faces can set its gap.", "note": "This is one small glass. Its step scatters by about 0.8 V from glass to glass, so only the mean of many is a prediction. A state's shares are as the DFT code divides it among the atoms, and another division would give other shares.", "caution": "Some of these results are doubtful; see the notes after them.", "zero_of_the_shifts": "The blank only adds HfO₂ to HfO₂, which should shift nothing, yet its vacuum step lies 0.26 ± 0.05 V from that of the stack with no layer, for an unknown cause. So the zero of these shifts is unsure by about that much, and those from the blank were mostly more negative than the measured ones.", "threshold_shift_of_all_cells_V": {"mean": -0.352, "standard_error": 0.103, "cells": 126, "mean_from_the_stack_with_no_layer": -0.091}, "r2SCAN": {"vacuum_step_hafnia_less_silica_eV": -0.15, "slab_gap_eV": 4.078, "highest_filled_state_shares": {"Si": 0.0, "O": 0.96, "Hf": 0.04, "Y": 0.0, "P": 0.0}, "lowest_empty_state_shares": {"Si": 0.16, "O": 0.59, "Hf": 0.17, "Y": 0.07, "P": 0.01}, "threshold_shift_V": -1.762, "largest_force_left_eV_per_angstrom": 0.276, "dopants": {"P": {"effective_coordination_number": 3.91, "oxygen_bond_angstrom": 1.54, "share_of_its_oxygens_on_Si": 0.13, "share_of_its_oxygens_on_Hf": 0.53}, "Y": {"effective_coordination_number": 5.26, "oxygen_bond_angstrom": 2.28, "share_of_its_oxygens_on_Si": 0.23, "share_of_its_oxygens_on_Hf": 0.59}}, "Si_O_Si_bridges": 45, "oxygens_on_one_Si": 6, "O_O_bonds": 0}, "structure_from_the_learned_potentials": {"cell_angstrom": [10.5, 10.5, 30.0], "elements": "Si Si O O O O Si Si O Si Si Si O O Si O O O O O Si Si Si O Si Si O O Si Si O Si O O O O O Si Si O O O O O O O O O O O Si O Si O O O Si O O O Si O O O O O O O O Si Si O O O O O O O O Hf Hf O Hf Hf O O Hf O O Hf Hf O O O Hf O O O O O O O Hf O O Hf Hf Hf Hf O O Hf Hf O O O Hf Hf O O O O O O Hf O O Hf Hf O O O O Hf O O Hf O O O Hf O Hf O Y P O O O Y O Y O P O O O P O O O O O O O P O Y", "tags": "010100010111011111010101011000001110111100011011101101011010000110011010122222112222222112211212121211111112222112212221112122121212211111221111111111111111111111111111", "positions_angstrom": [[0.085, 1.847, 6.423], [0.838, 7.821, 9.178], [5.733, 1.923, 9.085], [2.849, 3.896, 12.338], [9.48, 2.924, 5.792], [9.494, 8.159, 6.363], [8.336, 3.964, 6.418], [10.179, 8.948, 11.876], [6.788, 7.422, 6.133], [3.187, 2.538, 11.457], [5.971, 2.076, 10.821], [2.28, 10.356, 12.574], [6.843, 3.628, 5.844], [3.818, 6.416, 11.534], [3.538, 7.694, 12.578], [4.636, 1.856, 11.741], [4.58, 8.138, 13.671], [9.15, 10.033, 11.314], [8.656, 5.58, 6.314], [4.169, 6.006, 15.655], [0.212, 9.227, 6.714], [10.458, 5.296, 10.124], [4.4, 2.756, 8.69], [9.197, 5.696, 11.003], [8.275, 7.118, 6.795], [6.95, 8.048, 9.44], [0.498, 8.223, 10.696], [4.267, 8.167, 5.351], [3.259, 9.254, 6.102], [3.869, 7.798, 8.47], [1.657, 8.867, 5.99], [5.261, 3.991, 6.105], [7.401, 3.004, 13.772], [7.294, 7.494, 10.941], [2.034, 8.419, 16.276], [4.216, 2.88, 5.48], [2.98, 9.039, 11.815], [7.674, 1.956, 15.022], [8.286, 6.644, 11.882], [3.445, 3.16, 9.952], [1.594, 2.156, 5.874], [10.28, 0.24, 6.227], [2.362, 7.375, 8.898], [5.297, 8.002, 9.373], [0.76, 9.701, 12.828], [8.092, 7.309, 8.415], [8.602, 1.53, 9.646], [2.167, 1.268, 11.675], [6.486, 3.553, 11.391], [3.715, 9.208, 7.672], [6.703, 4.178, 12.915], [7.418, 9.615, 9.367], [5.203, 6.975, 6.03], [7.496, 5.608, 12.849], [8.313, 3.641, 7.999], [9.347, 7.704, 12.631], [8.043, 0.207, 10.372], [0.012, 2.103, 8.024], [0.096, 6.379, 8.903], [4.516, 6.73, 7.47], [3.172, 1.799, 6.151], [5.078, 5.465, 5.405], [3.427, 1.845, 7.762], [1.316, 5.424, 10.987], [10.174, 3.75, 9.827], [3.462, 0.288, 5.594], [4.916, 3.97, 7.717], [6.264, 1.34, 15.59], [6.875, 0.832, 11.307], [9.313, 2.744, 8.892], [2.546, 5.472, 12.002], [0.502, 9.185, 8.332], [8.497, 10.174, 16.787], [4.39, 4.298, 22.836], [1.913, 2.543, 24.594], [4.722, 6.048, 24.648], [9.972, 2.541, 24.648], [1.913, 6.046, 24.594], [9.534, 4.36, 18.874], [6.821, 9.087, 17.389], [3.279, 9.545, 23.121], [7.162, 9.547, 24.592], [5.867, 7.794, 24.222], [0.616, 4.29, 24.223], [4.39, 0.796, 22.837], [1.862, 7.796, 22.635], [0.615, 7.792, 24.222], [0.576, 5.822, 16.209], [4.814, 9.215, 16.748], [0.618, 0.791, 24.223], [8.53, 9.544, 23.12], [0.145, 8.36, 17.962], [6.054, 2.834, 20.292], [9.642, 0.793, 22.836], [0.676, 5.384, 18.09], [7.112, 7.792, 22.635], [7.691, 8.228, 18.999], [1.913, 9.543, 24.594], [9.234, 0.462, 19.314], [7.164, 6.047, 24.595], [8.44, 6.548, 20.83], [3.244, 9.389, 20.982], [4.636, 4.313, 20.582], [1.357, 3.539, 17.884], [3.295, 2.769, 20.979], [2.288, 7.582, 20.294], [7.837, 4.077, 19.918], [3.278, 6.048, 23.121], [5.865, 0.794, 24.223], [4.721, 9.544, 24.647], [7.16, 2.543, 24.592], [4.42, 9.932, 19.482], [3.904, 7.392, 17.288], [9.973, 6.042, 24.645], [1.862, 4.295, 22.638], [6.161, 5.629, 20.359], [8.529, 2.541, 23.122], [8.529, 6.042, 23.12], [4.719, 2.548, 24.649], [2.559, 8.999, 18.523], [7.746, 2.378, 18.681], [5.987, 9.71, 20.733], [9.64, 4.29, 22.837], [0.924, 1.738, 19.799], [3.279, 2.547, 23.12], [7.112, 0.794, 22.636], [4.81, 7.938, 19.158], [5.864, 4.296, 24.224], [9.592, 8.014, 19.887], [7.109, 4.296, 22.638], [0.534, 6.584, 19.917], [1.862, 0.797, 22.636], [9.64, 7.793, 22.833], [6.561, 7.603, 20.588], [6.304, 0.2, 18.492], [8.644, 9.584, 21.097], [7.41, 0.852, 20.253], [6.872, 4.707, 17.971], [4.391, 7.796, 22.834], [9.972, 9.542, 24.647], [0.016, 0.439, 20.865], [3.379, 6.039, 21.009], [2.618, 2.526, 19.103], [8.611, 2.442, 21.048], [4.959, 10.048, 14.718], [5.113, 4.863, 15.267], [5.274, 4.621, 13.712], [7.116, 9.053, 15.2], [8.464, 6.461, 16.915], [9.825, 2.108, 17.898], [1.037, 0.152, 17.262], [0.63, 7.338, 14.882], [6.063, 7.007, 17.215], [7.117, 5.863, 17.003], [4.087, 3.916, 18.734], [2.196, 6.662, 13.199], [2.553, 6.426, 18.381], [8.498, 9.795, 15.288], [8.683, 2.561, 16.076], [0.682, 9.112, 20.557], [3.88, 1.15, 18.482], [3.077, 0.168, 13.911], [4.811, 3.596, 15.983], [6.626, 5.304, 15.576], [8.432, 0.559, 14.375], [1.347, 9.212, 17.494], [9.672, 8.933, 14.958], [5.722, 2.468, 17.747]]}, "structure_after_r2SCAN": {"cell_angstrom": [10.5, 10.5, 30.0], "elements": "Si Si O O O O Si Si O Si Si Si O O Si O O O O O Si Si Si O Si Si O O Si Si O Si O O O O O Si Si O O O O O O O O O O O Si O Si O O O Si O O O Si O O O O O O O O Si Si O O O O O O O O Hf Hf O Hf Hf O O Hf O O Hf Hf O O O Hf O O O O O O O Hf O O Hf Hf Hf Hf O O Hf Hf O O O Hf Hf O O O O O O Hf O O Hf Hf O O O O Hf O O Hf O O O Hf O Hf O Y P O O O Y O Y O P O O O P O O O O O O O P O Y", "tags": "010100010111011111010101011000001110111100011011101101011010000110011010122222112222222112211212121211111112222112212221112122121212211111221111111111111111111111111111", "positions_angstrom": [[0.085, 1.847, 6.423], [0.839, 7.808, 9.162], [5.733, 1.923, 9.085], [2.791, 3.896, 12.323], [9.48, 2.924, 5.792], [9.494, 8.159, 6.363], [8.336, 3.964, 6.418], [10.19, 8.945, 11.842], [6.788, 7.422, 6.133], [3.209, 2.568, 11.445], [5.996, 2.07, 10.777], [2.301, 10.369, 12.497], [6.843, 3.628, 5.844], [3.757, 6.409, 11.54], [3.465, 7.668, 12.605], [4.686, 1.947, 11.744], [4.544, 8.111, 13.668], [9.117, 9.968, 11.238], [8.656, 5.58, 6.314], [4.285, 5.812, 15.398], [0.212, 9.227, 6.714], [10.439, 5.304, 10.072], [4.4, 2.756, 8.69], [9.121, 5.741, 10.831], [8.275, 7.118, 6.795], [6.936, 8.071, 9.412], [0.5, 8.187, 10.674], [4.267, 8.167, 5.351], [3.259, 9.254, 6.102], [3.869, 7.798, 8.47], [1.657, 8.867, 5.99], [5.261, 3.991, 6.105], [7.564, 2.974, 13.507], [7.264, 7.563, 10.921], [2.195, 8.215, 15.943], [4.216, 2.88, 5.48], [2.972, 9.009, 11.79], [7.859, 1.933, 14.742], [8.281, 6.673, 11.79], [3.462, 3.194, 9.939], [1.594, 2.156, 5.874], [10.28, 0.24, 6.227], [2.362, 7.375, 8.898], [5.286, 8.012, 9.362], [0.759, 9.816, 12.676], [8.092, 7.309, 8.415], [8.592, 1.529, 9.632], [2.234, 1.266, 11.577], [6.589, 3.552, 11.195], [3.715, 9.208, 7.672], [6.794, 4.142, 12.72], [7.394, 9.636, 9.281], [5.203, 6.975, 6.03], [7.514, 5.604, 12.729], [8.313, 3.641, 7.999], [9.356, 7.674, 12.556], [8.027, 0.189, 10.328], [0.012, 2.103, 8.024], [0.122, 6.364, 8.833], [4.516, 6.73, 7.47], [3.172, 1.799, 6.151], [5.078, 5.465, 5.405], [3.427, 1.845, 7.762], [1.25, 5.434, 10.996], [10.173, 3.745, 9.822], [3.462, 0.288, 5.594], [4.916, 3.97, 7.717], [6.465, 1.294, 15.327], [6.85, 0.791, 11.268], [9.313, 2.744, 8.892], [2.483, 5.477, 12.012], [0.502, 9.185, 8.332], [8.667, 10.184, 16.479], [4.662, 4.113, 22.495], [2.185, 2.358, 24.252], [4.994, 5.863, 24.306], [10.244, 2.356, 24.307], [2.185, 5.86, 24.253], [9.89, 4.134, 18.682], [7.069, 8.973, 17.078], [3.551, 9.36, 22.779], [7.434, 9.362, 24.251], [6.139, 7.609, 23.881], [0.888, 4.105, 23.882], [4.662, 0.611, 22.495], [2.134, 7.611, 22.294], [0.887, 7.606, 23.881], [0.667, 5.477, 16.177], [5.022, 9.142, 16.582], [0.89, 0.606, 23.882], [8.802, 9.359, 22.779], [0.317, 8.2, 17.556], [6.339, 2.653, 19.99], [9.914, 0.607, 22.494], [1.076, 5.053, 17.972], [7.384, 7.606, 22.294], [7.967, 8.007, 18.612], [2.185, 9.358, 24.252], [9.469, 0.333, 18.999], [7.436, 5.862, 24.254], [8.705, 6.364, 20.479], [3.515, 9.223, 20.631], [4.899, 4.127, 20.272], [1.671, 3.227, 17.548], [3.579, 2.56, 20.652], [2.572, 7.425, 20.007], [8.127, 3.934, 19.616], [3.55, 5.862, 22.78], [6.137, 0.609, 23.882], [4.993, 9.359, 24.306], [7.432, 2.358, 24.251], [4.701, 9.716, 19.12], [4.098, 7.247, 16.945], [10.245, 5.857, 24.304], [2.134, 4.109, 22.296], [6.42, 5.438, 20.036], [8.801, 2.356, 22.78], [8.801, 5.857, 22.779], [4.991, 2.363, 24.307], [2.76, 8.8, 18.186], [8.003, 2.293, 18.346], [6.257, 9.492, 20.381], [9.912, 4.105, 22.495], [1.214, 1.54, 19.482], [3.551, 2.362, 22.779], [7.384, 0.608, 22.295], [5.041, 7.721, 18.841], [6.136, 4.11, 23.883], [9.856, 7.846, 19.561], [7.381, 4.111, 22.296], [0.817, 6.447, 19.618], [2.134, 0.612, 22.294], [9.912, 7.608, 22.492], [6.829, 7.412, 20.246], [6.586, 0.064, 18.203], [8.893, 9.379, 20.747], [7.652, 0.712, 19.948], [7.381, 4.792, 17.63], [4.663, 7.611, 22.493], [10.244, 9.357, 24.306], [0.27, 0.284, 20.537], [3.652, 5.846, 20.678], [2.922, 2.267, 18.786], [8.893, 2.266, 20.721], [5.014, 10.057, 14.57], [5.2, 4.659, 15.024], [5.324, 4.445, 13.467], [7.273, 9.064, 14.886], [8.62, 6.523, 16.09], [10.079, 1.939, 17.556], [1.281, -0.014, 16.945], [0.358, 7.085, 15.03], [6.287, 6.928, 16.785], [7.367, 5.83, 16.531], [4.364, 3.708, 18.425], [2.128, 6.64, 13.213], [2.867, 6.231, 18.093], [8.646, 9.814, 14.98], [8.888, 2.527, 15.775], [0.935, 8.965, 20.192], [4.179, 0.937, 18.119], [3.132, 0.199, 13.81], [4.909, 3.395, 15.737], [6.729, 5.072, 15.277], [8.594, 0.561, 14.056], [1.568, 9.04, 17.154], [9.838, 8.978, 14.672], [5.976, 2.295, 17.46]]}, "notes_on_the_results": {"known_limit": "The melt's height was fixed by an assumed volume for each oxide, mostly near its crystal's, so the added thickness largely repeats that input, and says little about which volumes suit a glass. Also, the blank's own HfO₂ opens about two Si–O–Si bridges a cell, and leaves about four more oxygens on one Si, so a gain in bridges against the blank needn't mean that a layer makes any. "}, "run_times": ["melt and quench of 2 cells with the learned potential PET-MAD, 64 runs (168 atoms): 2,067 to 4,628 s each on 4 vCPUs (AMD EPYC, Intel Xeon).", "r²SCAN relaxation, 128 runs (168 atoms): 126 to 1,154 s each on 16 vCPUs (AMD EPYC, Intel Xeon).", "HSE06 single point, 4 runs (168 atoms): 426 to 1,003 s each on 16 vCPUs (AMD EPYC, Intel Xeon)."]}